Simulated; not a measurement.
{"fragment": "CH3", "formula": "CH3", "face": "Pt(111)", "about": "Part of a network of reactions for the thermal atomic layer deposition of Pt on itself. The slab was cut from the crystal at rev-vdW-DF2's lattice (a = 3.954 Å), and is 6.8 Å thick, with its lowest 50% of atoms held. In rev-vdW-DF2's tests of this slab with Cl, CO and an adatom, a finer k-mesh than the energies' moved an energy of adsorption by up to 0.02 eV (1.5%), a wider cell (where the site was the same) by 0.03 eV (1.7%), and more held layers by 0.04 eV (2.7%), where the percentages are of those energies' mean size.", "method": "Plane-wave PAW DFT. rev-vdW-DF2 made the structures and vibrations, from starts that learned potentials proposed, and r²SCAN+rVV10, optB88-vdW and RPBE are single points on those structures. optB88-vdW is close kin to rev-vdW-DF2, so their agreement shows little, and RPBE has no dispersion, so it binds large fragments too weakly. A star marks what is adsorbed. Each fragment is alone in its cell on a clean face, where a film that grows is crowded and rough. Energies are electronic, with no zero-point energy unless they say so. The slab is Pt76, with its lowest 38 atoms held, in a cell of 1.29 nm² by 22.5 Å, with a dipole correction. Its k-mesh is 2×2 shifted for structures and 3×3 shifted for energies, which are extrapolated from a Gaussian smearing of 0.2 eV. Each energy had a search for lower electronic states. rev-vdW-DF2's also tested for a magnet, and the other methods have spin only where it found one. Free molecules and solids were relaxed in rev-vdW-DF2 too, in cells and meshes of their own, and each method has one cutoff for them and the slab. Atoms count as bonded within 1.22 times the sum of their covalent radii plus 0.1 Å, and hollows of different stacking aren't told apart. Wavenumbers are with the slab held still, so by the reduced mass the stretch of a bond to one of its atoms is too low, by up to about half where that atom is much the lighter.", "search": "The learned potential PET-MAD relaxed 32 starts, which were made by docking it at random sites. It then tried 16 changes to the lowest. Another learned potential relaxed 96 more starts. DFT relaxed 1 of the proposed structures.", "known_errors": ["Against 9 binding energies of H, O and small molecules on Ru, Rh and Ir, derived from measurements, the mean absolute error was 0.33 eV (29% of the mean size) in rev-vdW-DF2, 0.49 (43%) in r²SCAN+rVV10, 0.33 (29%) in optB88-vdW and 0.29 (25%) in RPBE. In rev-vdW-DF2, all of them were too strong. RPBE's error is mostly that of NH₃ and two alkanes, which it binds too weakly or not at all. In rev-vdW-DF2, 7 differences between them of over 0.2 eV (0.61 on average) were 25% off, and 100% had the right sign. So rev-vdW-DF2 missed our pass mark (0.2 eV and 25%, with differences under 50% off and 85% right in sign). Trends between faces are barely tested. No measured case had a halogen, a precursor or a large ligand, or was on Mo or a compound.", "A random 75 early fragments were searched again, about three times as hard and from another seed. In rev-vdW-DF2 that found a state over 0.1 eV lower (3% of a mean formation energy) in 6 of them, by at most 0.8 eV. The larger ones among them had had about 50 to 65 starts on PET-MAD, where later ones have 112."], "adsorption_energy_eV": {"reaction": "CH3(g) → CH3*", "unpaired_electrons_in_the_gas": 1, "rev-vdW-DF2": -2.28, "r²SCAN+rVV10": -2.24, "optB88-vdW": -2.25, "RPBE": -1.75, "range": "0.53 eV, 25% of their mean size (0.04 eV without RPBE)", "signs": "agree"}, "formation_energy_eV": {"reaction": "CH4(g) → CH3* + 0.5 H2(g)", "rev-vdW-DF2": 0.18, "r²SCAN+rVV10": 0.1, "optB88-vdW": 0.16, "RPBE": 0.62, "range": "0.52 eV, 196% of their mean size (0.08 eV without RPBE)", "signs": "agree"}, "desorption": {"about": "Whole, by detailed balance with an ideal gas, assuming that every collision sticks with no barrier, on 15 sites a nm². It may react sooner. The adsorbate's atoms vibrate harmonically on a rigid slab, with imaginary modes and those under 50 cm⁻¹ raised to that, which understates the entropy of what is loosely bound.", "°C": [200, 300, 400], "rev-vdW-DF2_zero_point_change_on_adsorbing_eV": 0.16, "free_energy_of_adsorption_at_10_Pa_eV": {"rev-vdW-DF2": [-1.08, -0.85, -0.63], "r²SCAN+rVV10": [-1.05, -0.82, -0.6], "optB88-vdW": [-1.05, -0.83, -0.6], "RPBE": [-0.55, -0.33, -0.1]}, "log10_rate_constant_per_s": {"rev-vdW-DF2": [-7.2, -3.2, -0.5], "r²SCAN+rVV10": [-6.8, -3.0, -0.2], "optB88-vdW": [-6.9, -3.0, -0.3], "RPBE": [-1.6, 1.4, 3.5], "range": [5.6, 4.6, 4.0], "range_without_RPBE": [0.4, 0.2, 0.3]}}, "in_rev-vdW-DF2": {"bonded": "C to 1 Pt", "bonds_to_the_slab_Å": {"C1–Pt(s)": [2.07]}, "own_bonds_Å": {"C1–H2": 1.1, "C1–H3": 1.1, "C1–H4": 1.1}, "bader_charge_e": 0.01, "bader_charges_e": {"C1": -0.08, "H2": 0.03, "H3": 0.03, "H4": 0.03}, "work_function_eV": {"clean": 5.95, "with_it": 5.71}, "d_band_centre_of_the_bonded_atoms_when_clean_eV": -2.18, "largest_move_of_a_slab_atom_Å": 0.2, "wavenumbers_cm-1": "15 107 113 501 765 767 1174 1384 1385 2938 3044 3045", "structure_Å": "C1 0.00 0.00 2.27; H2 1.04 -0.08 2.60; H3 -0.45 0.94 2.60; H4 -0.59 -0.86 2.61; Pt(s) -0.01 -0.01 0.20"}, "run_times": ["a search for a fragment's poses with the learned potential PET-MAD (80 atoms): 150 s on 16 vCPUs (Intel Xeon).", "relaxations with a learned potential, and not DFT (80 atoms): 9 s on one shared H100.", "rev-vdW-DF2 relaxation of a slab, 2 runs (76 to 80 atoms): 85 to 147 s each on 16 vCPUs (Intel Xeon).", "rev-vdW-DF2 single point on a slab, with a search for lower electronic states, 3 runs (76 to 80 atoms): 46 to 800 s each on 16 vCPUs (AMD EPYC, Intel Xeon).", "r²SCAN+rVV10 single point on a slab, with a search for lower electronic states, 2 runs (76 to 80 atoms): 208 to 326 s each on 16 vCPUs (AMD EPYC, Intel Xeon).", "optB88-vdW single point on a slab, with a search for lower electronic states, 2 runs (76 to 80 atoms): 71 to 97 s each on 16 vCPUs (AMD EPYC).", "RPBE single point on a slab, with a search for lower electronic states, 2 runs (76 to 80 atoms): 78 to 98 s each on 16 vCPUs (AMD EPYC, Intel Xeon).", "rev-vdW-DF2 force constants of an adsorbate by finite differences in the DFT code (80 atoms): 430 s on 16 vCPUs (AMD EPYC)."]}